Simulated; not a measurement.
{"formula": "DyGa", "space_group": "Cmcm", "property": "phonon-limited electrical resistivity", "method": {"name": "An attempt at harmonic phonons and their coupling to the electrons by linear response in r²SCAN, without spin–orbit coupling, and then at the Boltzmann equation, whose result our own script scales to the converged plasma energy", "program": "our DFT code", "known_error": "In our tests it gave 0.35 to 1.6 times the measured resistivities of 37 compounds, and typically 0.85 times, but no crystal in those tests has 4f moments."}, "notes": ["Our DFT code relaxed the crystal again in r²SCAN, where its volume is the same. Linear response gave its harmonic phonons and their coupling to the electrons, on a mesh that stands for a supercell 12 Å wide. The electrons' smearing of 0.4 eV, with which the phonons were calculated, can hide a weak charge-density wave. For the sums over the Fermi surface, the phonons and their coupling were interpolated onto a much denser mesh.", "The remaining notes are on the crystal's structure and ground state.", "Dy is calculated as trivalent, with its 4f electrons held in the core, so their moment and levels are left out. Its PAW file is pslibrary's, regenerated with an added f projector that was set by agreement with VASP."], "caution": "Some of these results are doubtful; see the notes after them.", "structure": {"cell": {"a": 4.311, "b": 10.823, "c": 4.051}, "sites": [["Dy", "4c", 0, 0.1391, 0.25], ["Ga", "4c", 0, 0.4254, 0.25]], "relaxed_in": "r²SCAN", "starting_structure": "a measured one from the Crystallography Open Database"}, "values": {"resistivity_300K_microohm_cm": null}, "ground_state": {"method": "r²SCAN", "program": "our DFT code", "energy_above_hull_meV_per_atom": 0, "magnetic_order_without_4f_moments": "ferromagnetic"}, "notes_on_the_results": {"notes": ["No value is given. The ground state has moments, which a run in PBEsol didn't keep, and this calculation is of the crystal without them.", "The run's numbers follow all the same. They may be far off.", "By the Boltzmann equation, phonons give a perfect crystal 62.4 μΩ cm at 300 K, as the inverse of its mean conductivity. It is 71.1 along a, 79.0 along b and 46.8 along c.", "Carriers, in r²SCAN: a plasma energy of 3.14 eV, 0.89 states per eV per atom at the Fermi level, and a root mean square speed of 0.32 × 10⁶ m/s. The plasma energy is a root mean square over directions. It is 3.05 along a, 2.76 along b and 3.56 along c. The density of states is averaged over much less than 0.1 eV, and a mean over that range differs from it.", "Scattering: λ = 0.51, and λ_tr = 0.56 with each collision counted by how much it turns the current. Half of λ_tr comes from phonons under 11.3 meV. The lifetime, by Drude's formula, is 7.95 fs.", "In μΩ cm, the resistivity is 1207 λ_tr over the square of the plasma energy in eV, times 0.98 for how fully 300 K excites the phonons, and times 0.93 for the rest: the current favours the states that scatter least, and the bands change within kT of the Fermi level. With only the temperature and the phonons' excitation changed, as in Ziman's formula, it rises by 0.349% per K at 300 K, and falls to 11.9 μΩ cm at 77 K, where that formula errs high. Half of the resistivity at 77 K comes from phonons under 10.9 meV.", "The mean free path, weighted by the current, is 3.18 nm. A square wire 8 nm wide along c, the best of three directions at right angles, would have 58.6 μΩ cm, if its walls scatter every electron diffusely. Wires in other directions may differ: in our two tests on cubic metals, they gave up to 7% more in NiAl, and about twice as much in ReO₃.", "By Drude's formula, the resistivity is scaled from the plasma energy on the Fermi surface's mesh to the converged one. The mean free path isn't scaled, and its change with the mesh isn't given. With an eighth of the points on the mesh for the Fermi surface, the resistivity comes out within 1%, and the wire's differs by 1%. The full mesh's density of states is within 3% of the converged one. The phonons' own mesh wasn't refined. The phonons were calculated directly at none of the wavevectors that would double the primitive cell, so an instability there could be missed.", "The Fermi level lies on a narrow peak, where the density of states is 29% above its mean over about 0.2 eV either way. The smeared phonons don't feel that peak, and scattering would wash it out, so λ may be too high. The 4f moments of Dy, which would scatter the carriers too, are left out.", "The remaining notes are on the crystal's structure and ground state.", "DFT often gives a metal weak moments, outside its 4f shells, that the real one lacks, so this one's may not be real. In the real crystal, ordered 4f spins can induce such weak moments, and set their order."]}, "run_times": {"this_property": ["Our DFT code, r²SCAN single point (4 atoms, 120 k-points): 3 s on 4 vCPUs (AMD EPYC 9R45).", "Our DFT code, r²SCAN relaxation (4 atoms, 400 k-points, 4 steps): 3 s on one H100 GPU.", "Our DFT code, r²SCAN relaxation (4 atoms, 2,304 k-points, 3 steps): 7 s on 16 vCPUs (AMD EPYC).", "Our DFT code, r²SCAN DFPT electron–phonon coupling with its ground state, Boltzmann resistivity and Eliashberg equations (4 atoms, 9×9×9 k-mesh, 3×3×3 q-mesh, 20×20×20 fine k- and q-mesh): 6.1 min on 60 vCPUs (Intel Xeon).", "Together these used 6.1 vCPU-hours and 3 s of an H100."]}}